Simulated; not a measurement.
{"formula": "RhSF", "space_group": "P3m1", "property": "point defect", "of": {"defect": "Ni on Rh's site"}, "method": {"name": "HSE06 supercell at one k-point, with the atoms held where r²SCAN+rVV10 left them after a search in PBEsol, and corrected for its size", "program": "VASP 6.6.1, with our DFT code for the band gap and the permittivities, and pydefect 0.10.1 for the correction", "known_error": "Twelve levels of V to Ni in five semiconductors, none an oxide or halide, lay 0.2 eV too near the valence band on average and up to 0.75."}, "notes": ["Charges from +1 to −3 were calculated, in a supercell of 54 atoms whose images lie 9.8 Å apart. There, at one mean-value k-point, away from Γ, VASP relaxed 25 defect structures with PBEsol, and then, with r²SCAN+rVV10, the best at each charge that the defect held. A relaxation stops, often at its first step in the second functional, once it is predicted to gain under 4 meV more in the first or 8 meV in the second, and that gain is counted. One that runs out of steps may have up to 50 meV left. The size correction (after Kumagai and Oba) uses a static permittivity of 5.0 to 17.5 by axis.", "VASP then ran HSE06 on four of the defect's structures and on the perfect cell, with the atoms held. Those are the states that were stable in r²SCAN or might become so, with any other spin that lay lowest in PBEsol but that neither of the two could hold, and the hybrid hasn't tested any other charge. The valence-band top is the perfect cell's highest level, moved by r²SCAN's step from its k-point to the true top, and the gap of 2.0 eV is HSE06's by our DFT code.", "Where Ni has a partly filled d or f shell, its levels are less sure, since its structures and spins come from semilocal functionals, and a hybrid too can misplace such a shell.", "Only the nearest neighbours are listed, so longer bonds may be left out.", "The remaining notes are on the crystal's structure and ground state.", "In our tests on compounds of Rh, Ir, Pd, Pt or Au with oxygen or a halogen, the gap in r²SCAN+rVV10 was typically 30 to 50% narrower than HSE06's, which may itself be too wide."], "caution": "Some of these results are doubtful; see the notes after them.", "structure": {"cell": {"a": 3.276, "c": 4.817}, "sites": [["Rh", "1a", 0, 0, 0], ["S", "1b", "1/3", "2/3", 0.2467], ["F", "1c", "2/3", "1/3", 0.7524]], "relaxed_in": "r²SCAN+rVV10", "starting_structure": "a guess, made by putting other elements into another crystal's structure, and relaxing or resizing it with learned potentials"}, "values": {"host_band_gap_eV": 2.05, "stable_charges": [1, 0, -1], "transition_levels": [{"charges": "+1/0", "above_valence_band_eV": 0.14, "below_conduction_band_eV": 1.9}, {"charges": "0/-1", "above_valence_band_eV": 0.87, "below_conduction_band_eV": 1.17}]}, "ground_state": {"method": "r²SCAN+rVV10", "program": "our DFT code", "energy_above_hull_meV_per_atom": 0, "magnetic_order": "none"}, "notes_on_the_results": {"notes": ["As the Fermi level rises through the gap, the defect's charge goes from +1 to 0, then −1. (+1/0) lies 0.14 eV above the valence-band top and 1.90 eV below the conduction-band bottom. (0/−1) lies 0.87 eV above the valence-band top and 1.17 eV below the conduction-band bottom.", "Counting from the valence-band top, the study from r²SCAN+rVV10's energies, in the same gap, has (+1/0) at 0.77 eV; (0/−1) at 1.24 eV.", "At a charge of −1, with two unpaired electrons and 81% of the atoms' spin on one Ni, it has 3 F at 2.22 to 2.28 Å and 3 S at 2.25 Å, where Rh had 3 S at 2.23 Å and 3 F at 2.24 Å. At a charge of 0, with one unpaired electron and 70% of the atoms' spin on one Ni, it has 3 F at 2.02 to 2.23 Å and 3 S at 2.20 to 2.27 Å, where Rh had 3 S at 2.23 Å and 3 F at 2.24 Å. At a charge of +1, it has 3 F at 2.06 Å and 3 S at 2.22 Å, where Rh had 3 S at 2.23 Å and 3 F at 2.24 Å.", "In HSE06 some of the charge is in a band at a charge of −3, so that state is left out.", "At a charge of −1, HSE06 leaves a force of 0.8 eV/Å, net of any in the perfect cell, on an atom, so that state might gain up to some tenths of an eV by relaxing."]}, "run_times": {"this_property": ["Our DFT code, r²SCAN single point, 2 runs (3 atoms): 3 s (972 k-points) and 4 s (240 k-points) on 4 vCPUs.", "Our DFT code, r²SCAN single point with band energies, 3 runs (3 atoms, 240 k-points): from 3 s (bands at 17 k-points) to 6 s (bands at 193 k-points) on 4 vCPUs (AMD EPYC), summing to 13 s.", "Our DFT code, HSE06 single point with band energies (3 atoms, 384 k-points, bands at 3 k-points): 14 s on 16 vCPUs (Intel Xeon).", "Our DFT code, r²SCAN single point with band energies (3 atoms, 450 k-points, bands at 4 k-points): 7 s on 4 vCPUs (Intel Xeon).", "Our DFT code, r²SCAN DFPT Γ-point phonons, permittivity and Born charges with their ground state (3 atoms, 384 k-points, further k-points of its own for the field's response): 19 s on 4 vCPUs (Intel Xeon).", "pydefect, finite-size charge corrections, 30 runs: 2 to 3 s each on 4 vCPUs, summing to 65 s.", "Its runs, timed or not, include those on the perfect crystal, and the semilocal search for the defect's structures."]}}